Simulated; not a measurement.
{"material": "amorphous SiO₂/largely crystalline HfO₂ with an oxide layer of V", "family": "dipole layers between amorphous silica and largely crystalline hafnia", "design": {"dopant": "V", "codopant": null, "share": 50}, "added_cations_1e14_per_cm2": {"V": 7.26}, "method": "Learned potentials made this structure. NEP89 quenched the two films, and PET-MAD relaxed them, and then, with every mass set to 25 u, melted the middle of the stack at 5000 K, held it at 3200 K for 4.5 ps, cooled it to 1400 K in 9 ps and then to 100 K, and relaxed it. r²SCAN at 500 eV (PAW, Γ point, dipole correction) then relaxed it for up to 12 steps, towards 0.12 eV/Å. Atoms tagged 0 stayed where the potentials put them, and those tagged 2 moved as one body. The undoped stacks' and crystalline oxides' values were calculated beforehand in the DFT code, with the same PAW files. A threshold shift is the vacuum step of a blank, which is the same stack with a layer of HfO₂, less this stack's.", "check_against_measurements": "This method missed its check: for six elements, differences between mean shifts were 0.32 V off, where 0.25 was allowed and predicting no change gives 0.44. That supports a large change's direction, and not its size. The other quantities are unchecked. No measured shift was compared for V.", "limits": "There is no silicon channel, gate metal or fixed charge, and the layer was put at the interface by hand. The potentials have no explicit long-range electrostatics. PET-MAD's energies favour large dipoles more than r²SCAN's do, so it probably exaggerates differences between layers. The slab's free faces can set its gap. The melt's height is fixed by an assumed volume for each oxide, which the added thickness mostly repeats.", "note": "This is one small glass. Its step scatters from glass to glass by 0.6 to 1.2 V, depending on the layer, so only the mean of many is a prediction. A state's shares are as the DFT code divides it among the atoms, and another division would give other shares.", "zero_of_the_shifts": "The blank only adds HfO₂ to HfO₂, which should shift nothing, yet its vacuum step lies 0.26 ± 0.05 V from that of the stack with no layer, for an unknown cause. So the zero of these shifts is unsure by about that much, and those from the blank were mostly more negative than the measured ones.", "threshold_shift_of_all_cells_V": {"mean": -0.254, "standard_error": 0.067, "cells": 125, "mean_from_the_stack_with_no_layer": 0.003}, "r2SCAN": {"vacuum_step_hafnia_less_silica_eV": -0.265, "slab_gap_eV": 2.101, "highest_filled_state_shares": {"Si": 0.0, "O": 0.95, "Hf": 0.05, "V": 0.0}, "lowest_empty_state_shares": {"Si": 0.0, "O": 0.27, "Hf": 0.04, "V": 0.69}, "threshold_shift_V": -1.108, "largest_force_left_eV_per_angstrom": 0.379, "dopants": {"V": {"effective_coordination_number": 3.82, "oxygen_bond_angstrom": 1.715, "share_of_its_oxygens_on_Si": 0.07, "share_of_its_oxygens_on_Hf": 0.71}}, "Si_O_Si_bridges": 47, "oxygens_on_one_Si": 2, "O_O_bonds": 0}, "structure_from_the_learned_potentials": {"cell_angstrom": [10.5, 10.5, 30.0], "elements": "Si Si Si O Si O Si O O O O Si Si Si Si O O Si O Si Si O O Si O Si O O Si O O Si O Si O Si Si O Si Si Si O O O O O O O O Si O O O O Si O O O O O O O O O O O O O O O O O O Hf Hf O O O O O O O O O Hf O O O O O O O O Hf O O O Hf O Hf O O Hf O Hf Hf Hf O O O Hf O O Hf Hf O O Hf O O Hf Hf O O O Hf Hf O O Hf Hf O Hf O O O O Hf Hf O O Hf O O O O O O O V O O V O V O O O O V O O O V O V V O O O V O", "tags": "1011110001110111010111011010011010000100011100000101010010010000010101112111121121112221222121112212112211222222221122221121211112112121121212211111111111111111111111111111", "positions_angstrom": [[2.871, 6.49, 11.495], [4.583, 10.281, 6.185], [5.664, 5.961, 11.078], [0.515, 0.558, 10.95], [9.751, 8.761, 12.081], [8.275, 3.799, 10.147], [7.96, 3.932, 8.571], [3.571, 0.845, 5.427], [2.392, 4.998, 7.689], [1.518, 4.902, 17.353], [5.841, 6.864, 9.746], [8.463, 6.213, 11.84], [2.43, 1.911, 5.944], [2.035, 0.87, 11.32], [4.631, 3.184, 10.421], [2.946, 0.878, 9.993], [4.439, 0.126, 7.788], [1.807, 3.82, 11.304], [9.932, 1.533, 7.443], [9.391, 3.643, 11.284], [9.446, 0.824, 11.265], [4.386, 6.291, 11.974], [4.771, 2.489, 8.966], [1.998, 9.04, 13.163], [5.588, 4.441, 10.564], [3.667, 1.329, 8.59], [2.992, 6.567, 9.875], [2.744, 3.464, 5.516], [8.448, 7.494, 6.742], [8.998, 7.475, 12.661], [2.604, 10.382, 12.445], [3.612, 7.319, 6.472], [1.869, 5.286, 11.972], [7.721, 10.218, 6.004], [0.664, 5.128, 5.823], [2.115, 6.365, 8.521], [6.062, 6.389, 8.211], [9.238, 2.221, 12.043], [2.249, 4.91, 6.064], [8.604, 1.15, 8.297], [9.87, 1.815, 5.84], [3.079, 3.691, 10.352], [10.286, 8.429, 10.557], [8.726, 6.447, 10.24], [9.361, 3.34, 5.502], [0.924, 1.578, 5.375], [7.606, 2.42, 8.112], [9.434, 7.773, 8.02], [8.337, 8.736, 5.701], [9.89, 7.276, 9.471], [4.711, 6.505, 7.35], [4.978, 2.225, 11.688], [7.852, 10.403, 7.616], [8.795, 10.069, 12.026], [9.651, 4.77, 6.246], [9.295, 4.494, 7.818], [0.633, 6.318, 9.148], [6.132, 10.405, 5.658], [3.072, 6.178, 5.416], [9.222, 4.866, 12.319], [4.128, 8.732, 5.886], [7.008, 7.414, 7.436], [8.808, 6.131, 5.911], [6.715, 4.896, 8.2], [2.352, 7.602, 7.482], [0.394, 9.161, 13.121], [8.712, 0.802, 5.26], [2.371, 7.819, 12.205], [2.51, 1.845, 7.571], [8.767, 0.876, 9.834], [6.893, 6.106, 12.093], [0.369, 3.669, 10.596], [8.637, 1.704, 24.666], [3.719, 6.96, 20.523], [8.748, 10.319, 20.515], [4.183, 3.391, 18.802], [2.378, 8.946, 14.723], [8.607, 3.455, 22.712], [1.773, 2.384, 17.93], [1.235, 0.918, 15.164], [0.953, 8.69, 24.74], [4.289, 8.758, 21.138], [6.3, 5.912, 16.815], [2.007, 6.798, 19.691], [4.762, 5.192, 23.196], [8.641, 8.697, 24.676], [8.604, 10.444, 22.72], [1.894, 2.348, 12.16], [5.882, 3.446, 22.9], [3.392, 1.697, 24.678], [8.61, 6.954, 22.711], [7.472, 0.271, 18.976], [0.637, 6.949, 22.911], [3.369, 3.25, 20.659], [6.674, 2.134, 13.914], [9.986, 5.567, 21.028], [3.393, 8.688, 24.666], [7.351, 6.946, 24.293], [4.698, 1.712, 21.091], [10.017, 5.201, 23.198], [2.214, 9.972, 17.244], [4.114, 1.41, 14.159], [7.346, 3.45, 24.292], [3.358, 6.926, 22.718], [8.533, 7.0, 20.555], [3.701, 0.112, 20.533], [10.017, 8.696, 23.209], [3.352, 10.449, 22.722], [3.353, 3.437, 22.713], [3.391, 5.184, 24.672], [10.018, 1.698, 23.205], [0.95, 1.698, 24.735], [0.948, 5.198, 24.73], [7.349, 10.448, 24.3], [6.188, 9.031, 18.677], [9.806, 8.714, 21.033], [0.63, 3.448, 22.914], [2.102, 10.444, 24.31], [6.202, 8.694, 24.724], [0.631, 10.445, 22.926], [0.541, 5.51, 19.364], [5.728, 5.162, 18.668], [6.196, 5.197, 24.722], [7.05, 3.679, 18.126], [8.638, 5.205, 24.663], [9.171, 7.313, 16.705], [2.222, 2.449, 14.377], [5.15, 6.949, 14.613], [7.156, 5.785, 19.886], [2.101, 6.94, 24.303], [0.427, 2.075, 19.538], [2.186, 1.412, 20.367], [4.761, 1.698, 23.202], [8.011, 8.741, 17.611], [6.199, 1.703, 24.725], [9.796, 1.542, 21.091], [5.061, 7.176, 19.052], [4.769, 8.692, 23.2], [8.663, 0.184, 17.239], [5.876, 10.447, 22.916], [5.6, 8.654, 16.663], [2.101, 3.444, 24.301], [5.883, 6.942, 22.902], [4.428, 5.077, 20.874], [7.772, 7.629, 15.253], [4.658, 10.237, 18.919], [5.459, 4.189, 14.949], [10.238, 9.23, 16.459], [3.652, 3.722, 13.377], [1.361, 5.407, 15.613], [4.059, 5.179, 17.255], [9.828, 3.733, 18.87], [6.175, 8.22, 15.171], [9.016, 2.249, 16.824], [8.639, 3.73, 17.537], [7.29, 8.663, 20.392], [1.594, 3.907, 20.116], [2.866, 5.836, 15.154], [8.609, 0.283, 15.005], [4.991, 5.538, 15.755], [6.189, 9.689, 14.195], [3.28, 2.99, 16.024], [0.963, 3.966, 14.68], [4.965, 2.639, 13.46], [6.667, 0.747, 16.459], [1.351, 9.837, 15.936], [2.887, 3.562, 17.525], [0.329, 6.752, 15.568], [8.941, 5.153, 16.661], [10.01, 0.42, 18.808], [7.012, 0.661, 14.833], [9.619, 6.835, 18.687]]}, "structure_after_r2SCAN": {"cell_angstrom": [10.5, 10.5, 30.0], "elements": "Si Si Si O Si O Si O O O O Si Si Si Si O O Si O Si Si O O Si O Si O O Si O O Si O Si O Si Si O Si Si Si O O O O O O O O Si O O O O Si O O O O O O O O O O O O O O O O O O Hf Hf O O O O O O O O O Hf O O O O O O O O Hf O O O Hf O Hf O O Hf O Hf Hf Hf O O O Hf O O Hf Hf O O Hf O O Hf Hf O O O Hf Hf O O Hf Hf O Hf O O O O Hf Hf O O Hf O O O O O O O V O O V O V O O O O V O O O V O V V O O O V O", "tags": "1011110001110111010111011010011010000100011100000101010010010000010101112111121121112221222121112212112211222222221122221121211112112121121212211111111111111111111111111111", "positions_angstrom": [[2.94, 6.431, 11.512], [4.583, 10.281, 6.185], [5.742, 5.903, 11.107], [0.61, 0.651, 11.067], [9.854, 8.774, 12.104], [8.39, 3.806, 10.119], [7.96, 3.932, 8.571], [3.571, 0.845, 5.427], [2.392, 4.998, 7.689], [2.249, 5.009, 17.632], [5.85, 6.804, 9.76], [8.533, 6.231, 11.862], [2.43, 1.911, 5.944], [2.148, 0.916, 11.405], [4.738, 3.121, 10.44], [2.958, 0.916, 10.002], [4.439, 0.126, 7.788], [1.934, 3.766, 11.44], [9.932, 1.533, 7.443], [9.476, 3.65, 11.289], [9.521, 0.845, 11.276], [4.454, 6.24, 11.981], [4.771, 2.489, 8.966], [2.128, 9.014, 13.13], [5.722, 4.357, 10.646], [3.667, 1.329, 8.59], [2.993, 6.488, 9.884], [2.744, 3.464, 5.516], [8.448, 7.494, 6.742], [9.092, 7.488, 12.676], [2.75, 10.316, 12.382], [3.612, 7.319, 6.472], [2.012, 5.222, 12.116], [7.721, 10.218, 6.004], [0.664, 5.128, 5.823], [2.115, 6.365, 8.521], [6.062, 6.389, 8.211], [9.235, 2.236, 12.034], [2.249, 4.91, 6.064], [8.604, 1.15, 8.297], [9.87, 1.815, 5.84], [3.21, 3.68, 10.483], [10.338, 8.459, 10.552], [8.759, 6.478, 10.257], [9.361, 3.34, 5.502], [0.924, 1.578, 5.375], [7.606, 2.42, 8.112], [9.434, 7.773, 8.02], [8.337, 8.736, 5.701], [9.91, 7.305, 9.479], [4.711, 6.505, 7.35], [5.17, 1.988, 11.52], [7.852, 10.403, 7.616], [8.9, 10.086, 12.057], [9.651, 4.77, 6.246], [9.295, 4.494, 7.818], [0.634, 6.331, 9.138], [6.132, 10.405, 5.658], [3.072, 6.178, 5.416], [9.299, 4.88, 12.309], [4.128, 8.732, 5.886], [7.008, 7.414, 7.436], [8.808, 6.131, 5.911], [6.715, 4.896, 8.2], [2.352, 7.602, 7.482], [0.524, 9.148, 13.128], [8.712, 0.802, 5.26], [2.418, 7.771, 12.17], [2.51, 1.845, 7.571], [8.881, 0.85, 9.817], [6.967, 6.113, 12.109], [0.502, 3.622, 10.711], [9.384, 1.925, 24.944], [4.408, 7.168, 20.81], [9.472, 10.531, 20.778], [4.807, 3.287, 19.047], [2.638, 8.924, 14.641], [9.353, 3.676, 22.989], [2.392, 2.499, 18.113], [1.899, 0.996, 15.449], [1.699, 8.911, 25.017], [5.007, 8.964, 21.412], [6.95, 6.22, 17.194], [2.693, 7.038, 19.993], [5.508, 5.413, 23.473], [9.387, 8.917, 24.953], [9.351, 10.664, 22.997], [2.139, 2.355, 12.335], [6.628, 3.666, 23.177], [4.138, 1.918, 24.956], [9.356, 7.175, 22.988], [8.185, 0.473, 19.215], [1.383, 7.169, 23.188], [4.082, 3.444, 20.932], [6.989, 2.081, 13.939], [10.753, 5.78, 21.301], [4.139, 8.908, 24.944], [8.097, 7.166, 24.57], [5.411, 1.924, 21.378], [10.764, 5.421, 23.475], [3.029, 9.723, 17.204], [4.412, 1.113, 14.07], [8.092, 3.671, 24.57], [4.104, 7.147, 22.996], [9.3, 7.231, 20.844], [4.424, 0.325, 20.815], [10.764, 8.916, 23.486], [4.098, 10.67, 22.999], [4.099, 3.657, 22.99], [4.137, 5.404, 24.95], [10.764, 1.919, 23.482], [1.697, 1.919, 25.012], [1.694, 5.419, 25.008], [8.095, 10.668, 24.578], [6.881, 9.219, 18.964], [10.56, 8.954, 21.298], [1.376, 3.669, 23.191], [2.848, 10.664, 24.587], [6.948, 8.914, 25.001], [1.377, 10.666, 23.204], [1.277, 5.702, 19.633], [6.472, 5.421, 18.999], [6.943, 5.417, 24.999], [7.742, 3.894, 18.446], [9.384, 5.425, 24.94], [9.85, 7.472, 16.997], [2.885, 2.537, 14.702], [5.836, 7.118, 14.878], [7.904, 6.035, 20.189], [2.847, 7.16, 24.58], [1.139, 2.267, 19.804], [2.89, 1.596, 20.624], [5.507, 1.918, 23.479], [8.7, 8.924, 17.881], [6.945, 1.924, 25.002], [10.527, 1.746, 21.357], [5.765, 7.41, 19.367], [5.515, 8.912, 23.477], [9.358, 0.369, 17.506], [6.623, 10.668, 23.193], [6.282, 8.843, 16.959], [2.848, 3.665, 24.578], [6.629, 7.163, 23.179], [5.15, 5.261, 21.043], [8.488, 7.766, 15.523], [5.378, 10.453, 19.201], [6.152, 4.446, 15.404], [10.87, 9.401, 16.707], [4.417, 3.566, 13.577], [2.093, 5.546, 15.948], [4.749, 5.237, 17.66], [10.524, 3.922, 19.134], [6.868, 8.326, 15.492], [9.638, 2.426, 17.075], [9.317, 3.91, 17.826], [8.042, 8.875, 20.662], [2.312, 4.078, 20.347], [3.617, 5.982, 15.515], [9.26, 0.497, 15.167], [5.61, 5.74, 16.127], [6.869, 9.779, 14.481], [4.061, 2.964, 16.259], [1.71, 4.127, 14.965], [5.373, 2.212, 13.294], [7.325, 0.892, 16.667], [1.967, 9.842, 16.043], [3.632, 3.584, 17.777], [1.065, 6.903, 15.949], [9.603, 5.315, 16.922], [10.714, 0.606, 19.056], [7.642, 0.774, 15.049], [10.34, 7.016, 18.964]]}, "run_times": ["melt and quench of 2 cells with the learned potential PET-MAD, 64 runs (172 atoms): 2,081 to 5,936 s each on 4 vCPUs (AMD EPYC, Intel Xeon).", "r²SCAN relaxation, 128 runs (172 atoms): 104 to 733 s each on 16 vCPUs (AMD EPYC, Intel Xeon).", "HSE06 single point, 4 runs (172 atoms): 557 to 805 s each on 16 vCPUs (AMD EPYC)."]}